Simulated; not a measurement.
{"formula": "PrBO3", "space_group": "Pnma", "property": "point defect", "of": {"defect": "Cl on O's site", "site": ["O", "4c", 0.0992, 0.25, 0.5717]}, "method": {"name": "DD-RSH-CAM supercell at one k-point, with the atoms held where r²SCAN left them after a search in PBEsol, and corrected for its size", "program": "VASP 6.6.1, with our DFT code for the band gap and the permittivities, and pydefect 0.10.1 for the correction", "known_error": "Seventeen donors' levels were 0.19 eV from measured ones on average, but the six deeper than 0.1 eV were 0.4 off and the worst 1.7."}, "notes": ["Charges from +1 to −1 were calculated, in a supercell of 80 atoms whose images lie 10.1 Å apart. There, at one mean-value k-point, away from Γ, VASP relaxed eleven defect structures with PBEsol, and then, with r²SCAN, the best at each charge that the defect held. A relaxation stops, often at its first step in the second functional, once it is predicted to gain under 4 meV more in the first or 8 meV in the second, and that gain is counted. One that runs out of steps may have up to 50 meV left. The size correction (after Kumagai and Oba) uses a static permittivity of 11.2 to 14.6 by axis. Of two sites it is on the one that is lowest at a charge of +1, by 0.39 eV in PBEsol. Its other charges were started only there, and on another site its levels may differ.", "Only the nearest neighbours are listed, so longer bonds may be left out.", "In our tests on nine oxides of Zn, Cd or main-group metals, DD-RSH-CAM's gap was always wider than the measured one, by 0.7 eV on average. So this gap may be too wide, and levels may lie nearer one edge or both than is given.", "The remaining notes are on the crystal's structure and ground state.", "Pr is calculated as trivalent, with its 4f electrons held in the core, so their moment and levels are left out. Its PAW file is pslibrary's, regenerated with an added f projector that was set by agreement with VASP.", "Pr's filled 4f level can really lie above the anions' bands, and narrow the gap greatly.", "The gap in r²SCAN is usually too narrow, unless a real 4f level lies inside it."], "caution": "Some of these results are doubtful; see the notes after them.", "structure": {"cell": {"a": 5.799, "b": 5.074, "c": 8.178}, "sites": [["Pr", "4c", 0.2428, 0.25, 0.0846], ["B", "4c", 0.0837, 0.25, 0.7384], ["O", "4c", 0.0992, 0.25, 0.5717], ["O", "8d", 0.0878, 0.0167, 0.8234]], "relaxed_in": "r²SCAN", "starting_structure": "a calculated one from the Materials Project"}, "values": {"host_band_gap_eV": 8.03, "stable_charges": [1, -1], "transition_levels": [{"charges": "+1/-1", "above_valence_band_eV": 5.63, "below_conduction_band_eV": 2.39}]}, "ground_state": {"method": "r²SCAN", "program": "our DFT code", "energy_above_hull_meV_per_atom": 0, "magnetic_order_without_4f_moments": "none"}, "notes_on_the_results": {"notes": ["VASP then ran DD-RSH-CAM on three of the defect's structures and on the perfect cell, with the atoms held. Those are the states that were stable in r²SCAN or might become so, and the hybrid hasn't tested any other charge. The valence-band top is the perfect cell's highest level, moved by r²SCAN's step from its k-point to the true top, and the gap of 8.0 eV is DD-RSH-CAM's by our DFT code. The 4f electrons of Pr are held in the core, so any band edge, level or trapping that they would bring is left out. DD-RSH-CAM's share of exact exchange falls from 100% at short range to 28% at long range, which is the inverse of the crystal's electronic permittivity, and is half way between at 0.3 Å.", "As the Fermi level rises through the gap, the defect's charge goes from +1 to −1. (+1/−1) lies 5.63 eV above the valence-band top and 2.39 eV below the conduction-band bottom. It takes more than one electron at once (negative U), and there the charge 0 lies 0.54 eV higher.", "Counting from the valence-band top, the study from r²SCAN's energies, in HSE06's gap of 6.3 eV, has (+1/−1) at 4.40 eV. That puts (+1/−1) 1.95 eV below HSE06's conduction-band bottom.", "At a charge of +1, it has 1 B at 1.90 Å and 1 Pr at 2.76 Å, where O had 1 B at 1.37 Å and 1 Pr at 2.43 Å, and lies 0.4 Å off the site. At a charge of −1, it has 2 B at 2.50 to 3.27 Å, 4 Pr at 2.68 to 3.37 Å and 6 O at 2.71 to 3.04 Å, where O had 2 B at 1.37 to 3.21 Å, 4 O at 2.38 to 3.02 Å and 3 Pr at 2.43 to 2.70 Å, and lies 0.6 Å off the site, and one B atom has moved 0.8 Å away from the defect's site.", "At a charge of −1, DD-RSH-CAM leaves a force of 0.8 eV/Å, net of any in the perfect cell, on an atom, so that state might gain up to some tenths of an eV by relaxing.", "The remaining notes are on the crystal's structure and ground state.", "Only estimates put some other structures of this formula higher, so one may still be lower. They rest on stored DFT results in VASP's r²SCAN, shifted by a fit to the scale of our DFT code's r²SCAN. Only the shift depends on structures that a learned potential relaxed."]}, "run_times": {"this_property": ["Our DFT code, r²SCAN DFPT permittivity and Born charges with their ground state (20 atoms, 36 k-points, 144-point k-mesh for the field's response in a reduced basis): 95 s on 16 vCPUs (AMD EPYC).", "Our DFT code, RPA@r²SCAN dielectric matrix at one q-point with its ground state (20 atoms, 2 k-points, 1,004 empty bands, 150 eV screening cutoff): 21 s on 16 vCPUs (Intel Xeon).", "Our DFT code, DD-RSH-CAM single point (20 atoms, 24 k-points): 27 s on 16 vCPUs (AMD EPYC).", "Our DFT code, DD-RSH-CAM's screened stand-in single point with band energies (20 atoms, 24 k-points, bands at 1 k-point): 48 s on 16 vCPUs (Intel Xeon).", "Our DFT code, r²SCAN single point (20 atoms, 36 k-points): 9 s on 4 vCPUs (AMD EPYC).", "Our DFT code, HSE06 single point with band energies (20 atoms, 24 k-points, bands at 1 k-point): 40 s on 16 vCPUs (AMD EPYC).", "Our DFT code, r²SCAN single point with band energies (20 atoms, 90 k-points, bands at 4 k-points): 12 s on 4 vCPUs (AMD EPYC).", "Our DFT code, r²SCAN DFPT Γ-point phonons, permittivity and Born charges with their ground state (20 atoms, 36 k-points, 144-point k-mesh for the field's response in a reduced basis): 3.3 min on 16 vCPUs (AMD EPYC).", "pydefect, finite-size charge corrections, 12 runs: 2 to 3 s each on 4 vCPUs (Intel Xeon), summing to 25 s.", "Its runs, timed or not, include those on the perfect crystal, and the semilocal search for the defect's structures."]}}